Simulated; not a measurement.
{"molecule": "Mo(PF3)3", "what": "How tris(trifluorophosphine)molybdenum ionises, takes up an electron and breaks into ions, in the gas", "formula": "F9MoP3", "ligands": {"PF3": "trifluorophosphine"}, "about": "Each species is calculated as one molecule in vacuum, in its lowest form found. Molecules are chosen to fill series, and some have never been made.", "series": ["The ions of M(PF3)3, in the gas", "The ions of Mo(CO)₃₋ₙ(PF3)ₙ, in the gas", "The ions of Mo(PF3)ₙ, in the gas", "Ions by the loss of PF3 from M(PF3)3, in the gas", "Ions by the loss of PF3 from Mo(PF3)ₙ, in the gas"], "method": {"program": "PySCF 2.15.1, with density fitting. Our own code converges most of its orbitals, by direct minimisation, moves the atoms, and does some of its sums in a faster order.", "structures": "Relaxed in ωB97X-D3(BJ) and def2-TZVP (def2-SVP on C and H past 12 atoms), with core potentials beyond Kr, and with diffuse s and p functions for an anion. Differences of its forces gave the harmonic vibrations. Hirshfeld's charges and spins rest on spherical, spin-restricted Hartree–Fock atoms in their ground configurations, with fractional fillings.", "search": "A neutral's shapes, conformers and spins were searched with the learned potential OrbMol-v2, and then with DFT. Each ion was relaxed in its likely spins, first in def2-SVP, from the neutral's structure, from forms that the potential proposed and, with up to 8 atoms, from stretched and bent ones. It's the lowest form that any start reached, even if its bonds changed. Other isomers weren't searched for, and may lie lower.", "energies": "Differences of single points on those structures, with all electrons and scalar relativity (X2C), in x2c-TZVPPall with diffuse s, p and d functions (on H, x2c-TZVPall with a diffuse s). Each electronic state is the lowest found in ωB97X-D3(BJ), and the other methods start from it. Open shells are unrestricted, and so is a singlet where that was found to lower it. The main method is ωB97M-V, whose VV10 term is added after convergence, and B2GP-PLYP is a double hybrid. Each species has the spin that is lowest in ωB97M-V, unless all three other functionals put another lower. PBE0, and r²SCAN more so, tend to spread a hole or an extra electron too widely, which makes such ions too stable. An anion counts only if it holds its electron, in ωB97M-V and at its own structure, since the energy of one that doesn't depends on the basis.", "shared_terms": "Every method's value includes the same spin–orbit shift, from two-component X2C with Boettger's screening, in a split-valence basis, with 30% exact and 70% non-collinear Slater exchange, whose spin part is scaled where a transition metal's spin would otherwise change. In tests that scaling itself lowered a state by up to 0.14 eV (2% of an ionisation energy), and which states had it isn't recorded. The shift can also miss much of a degenerate level's lowering, which matters most in small radicals of heavy metals. Adiabatic values and thresholds are for 0 K, with the same unscaled zero-point energies. Vertical ones have none. An affinity is positive where the anion lies below the neutral.", "neutrals_whose_search_was_refined_in_PBE0-D3(BJ)_in_dft": ["Mo(PF3)3", "Mo(PF3)2", "PF3"]}, "checks_against_measurements": ["On 24 measured vertical ionisation energies of transition metals' compounds (d⁰ and d¹⁰ halides and oxides, metallocenes and two carbonyls), ωB97M-V is off by a mean of 0.22 eV (2.3%), which passes the limit of 5% that was set beforehand, as do its trends. It had no case like this one, so this counts as unchecked.", "On 23 measured adiabatic ionisation energies of transition metals' compounds (small oxides, carbonyls, Cp compounds and three monofluorides), ωB97M-V is off by a mean of 0.22 eV (2.9%), which passes the limit of 5% that was set beforehand, as do its trends. It had no case like this one, so this counts as unchecked.", "On 36 measured adiabatic electron affinities of transition metals' compounds (mostly oxides and carbonyls, with only two halides), ωB97M-V is off by a mean of 0.20 eV (9.8%), which passes the limit of 12% that was set beforehand, as do its trends. It had no case like this one, so this counts as unchecked.", "On 14 measured vertical detachment energies (two thirds of them of metal halides' closed-shell anions), ωB97M-V is off by a mean of 0.13 eV (2.7%), but that is too few to judge. It gave no value for 1 more. Its mean signed error is -2.0%, and its largest is 0.22 eV. Its differences between related molecules are 17% off, and 5 of the 5 that are clearly not zero have the right sign. The other methods' mean errors are PBE0-D3(BJ) 11.1% on 14, r²SCAN-D4 15.0% on 14, B2GP-PLYP-D3(BJ) 5.4% on 14, CCSD(T) 1.2% on 14.", "On 16 measured thresholds of dissociative ionisation (of halomethanes, three hydrides and three carbonyls), ωB97M-V is off by a mean of 0.25 eV (2.1%), which passes the limit of 3% that was set beforehand, as do its trends. It had no case like this one, so this counts as unchecked.", "Vertical affinities and the other thresholds have no check of their own."], "check_of_the_search": "120 of these molecules, of up to 25 atoms, were drawn at random and calculated again from other starts, with twice the search. Of 63 main-group ones, 59 kept their ionisation energies and adiabatic affinity within 0.05 eV (about 0.5% of an ionisation energy), and in 1 a value changed by over 0.2 eV or only one search found the ion. Of 57 with a transition metal, 54 kept their ionisation energies and adiabatic affinity within 0.05 eV (about 0.5% of an ionisation energy), and in none a value changed by over 0.2 eV or only one search found the ion.", "check_in_a_second_code": "Psi4 1.11 repeated ωB97M-V's single points for 56 small molecules drawn at random, from its own first guess and with no search for the electronic state. Of 99 adiabatic ionisation energies and affinities, 88 agree within 0.02 eV (about 0.2% of an ionisation energy, or 1% of an affinity), and 9 differ by over 0.1 eV. In 8 of those Psi4's total energies are the higher, as they would be if it stopped in a higher state. The median difference is 0.3 meV. ", "doubts": ["Some of these results are doubtful; see the notes after them."], "ionisation": {"vertical_ionisation_energy": {"eV": {"ωB97M-V": 8.72, "PBE0-D3(BJ)": 8.8, "r²SCAN-D4": 8.72, "B2GP-PLYP-D3(BJ)": 9.07}, "agreement": "They agree on its sign, and span 0.35 eV (4% of ωB97M-V's).", "of_which_eV": {"spin–orbit": -0.02}}, "adiabatic_ionisation_energy": {"eV": {"ωB97M-V": 7.95, "PBE0-D3(BJ)": 8.1, "r²SCAN-D4": 8.11, "B2GP-PLYP-D3(BJ)": 8.35}, "agreement": "They agree on its sign, and span 0.40 eV (5% of ωB97M-V's).", "of_which_eV": {"zero-point": 0.0, "spin–orbit": 0.0}}, "the_ion's_relaxation_from_the_neutral's_structure_in_ωB97M-V_eV": -0.78, "the_orbital_that_is_emptied_in_ωB97M-V": {"percent_on": {"Mo 4d": 77, "P 3p": 10, "F 2p": 8}, "rms_radius_Å": 1.6, "without_that_electron_it_is_a": "doublet"}}, "attachment": {"vertical_electron_affinity": {"eV": {"ωB97M-V": 1.41, "PBE0-D3(BJ)": 1.53, "r²SCAN-D4": 1.54, "B2GP-PLYP-D3(BJ)": 1.59}, "agreement": "They agree on its sign, and span 0.18 eV (13% of ωB97M-V's).", "of_which_eV": {"spin–orbit": 0.01}}, "adiabatic_electron_affinity": {"eV": {"ωB97M-V": 1.69, "PBE0-D3(BJ)": 1.73, "r²SCAN-D4": 1.78, "B2GP-PLYP-D3(BJ)": 1.73}, "agreement": "They agree on its sign, and span 0.09 eV (5% of ωB97M-V's).", "of_which_eV": {"zero-point": 0.06, "spin–orbit": 0.02}}, "anion's_vertical_detachment_energy": {"eV": {"ωB97M-V": 2.03, "PBE0-D3(BJ)": 2.1, "r²SCAN-D4": 2.08, "B2GP-PLYP-D3(BJ)": 2.12}, "agreement": "They agree on its sign, and span 0.09 eV (4% of ωB97M-V's).", "of_which_eV": {"spin–orbit": 0.02}}, "the_ion's_relaxation_from_the_neutral's_structure_in_ωB97M-V_eV": -0.21, "the_extra_electron's_orbital_in_the_relaxed_anion_in_ωB97M-V": {"percent_on": {"Mo 4d": 46, "P 3p": 20, "P 3s": 10, "Mo 5s": 6, "F 2p": 5, "beyond the free atoms' filled and partly filled shells": 12}, "rms_radius_Å": 2.0, "without_that_electron_it_is_a": "singlet"}}, "breaking": {"a_threshold_is": "The least energy that an electron has to bring, for two parts at rest in their lowest forms. An ion can appear later than that, since no barrier or rate of breaking is calculated, and attachment happens only at the molecule's resonances, which aren't calculated either. A negative threshold means that the step gives out energy. To break a bond into neutrals or an ion pair, an electron usually has to excite the molecule first, which can take several eV more than the energy given. Only the breaks that are listed were calculated, and another, such as one within a ligand or the loss of H2 or HX, may need less.", "breaks": [{"parts": [{"species": "Mo(PF3)2", "name": "bis(trifluorophosphine)molybdenum", "spins": {"Mo(PF3)2": "triplet", "Mo(PF3)2⁺": "sextet", "Mo(PF3)2⁻": "doublet"}, "in_ωB97M-V_eV": {"adiabatic ionisation energy": 6.66, "adiabatic electron affinity": 1.65}}, {"species": "PF3", "name": "phosphorus trifluoride", "spins": {"PF3": "singlet", "PF3⁺": "doublet", "PF3⁻": "doublet"}, "in_ωB97M-V_eV": {"adiabatic ionisation energy": 11.4, "adiabatic electron affinity": -0.36}}], "thresholds": [{"bond dissociation energy at 0 K": "Mo(PF3)3 → Mo(PF3)2 + PF3", "eV": {"ωB97M-V": 2.5, "PBE0-D3(BJ)": 2.72, "r²SCAN-D4": 2.76, "B2GP-PLYP-D3(BJ)": 2.94}, "agreement": "They agree on its sign, and span 0.44 eV (18% of ωB97M-V's).", "of_which_eV": {"zero-point": -0.09, "spin–orbit": 0.0}}, {"dissociative ionisation": "e⁻ + Mo(PF3)3 → Mo(PF3)2⁺ + PF3 + 2 e⁻", "eV": {"ωB97M-V": 9.15, "PBE0-D3(BJ)": 9.46, "r²SCAN-D4": 9.66, "B2GP-PLYP-D3(BJ)": 9.88}, "agreement": "They agree on its sign, and span 0.73 eV (8% of ωB97M-V's).", "of_which_eV": {"zero-point": -0.1, "spin–orbit": 0.0}, "dissociation_energy_of_Mo(PF3)3⁺_into_these_in_ωB97M-V_eV": 1.2}, {"dissociative ionisation": "e⁻ + Mo(PF3)3 → Mo(PF3)2 + PF3⁺ + 2 e⁻", "eV": {"ωB97M-V": 13.9, "PBE0-D3(BJ)": 13.9, "r²SCAN-D4": 13.79, "B2GP-PLYP-D3(BJ)": 14.19}, "agreement": "They agree on its sign, and span 0.40 eV (3% of ωB97M-V's).", "of_which_eV": {"zero-point": -0.06, "spin–orbit": 0.0}, "dissociation_energy_of_Mo(PF3)3⁺_into_these_in_ωB97M-V_eV": 5.95}, {"dissociative attachment": "e⁻ + Mo(PF3)3 → Mo(PF3)2⁻ + PF3", "eV": {"ωB97M-V": 0.85, "PBE0-D3(BJ)": 0.94, "r²SCAN-D4": 0.9, "B2GP-PLYP-D3(BJ)": 1.05}, "agreement": "They agree on its sign, and span 0.20 eV (24% of ωB97M-V's).", "of_which_eV": {"zero-point": -0.12, "spin–orbit": -0.01}, "dissociation_energy_of_Mo(PF3)3⁻_into_these_in_ωB97M-V_eV": 2.53}, {"dissociative attachment": "e⁻ + Mo(PF3)3 → Mo(PF3)2 + PF3⁻", "eV": {"ωB97M-V": 2.86, "PBE0-D3(BJ)": 2.93, "r²SCAN-D4": 2.93, "B2GP-PLYP-D3(BJ)": 3.28}, "agreement": "They agree on its sign, and span 0.42 eV (15% of ωB97M-V's).", "of_which_eV": {"zero-point": -0.17, "spin–orbit": 0.0}, "dissociation_energy_of_Mo(PF3)3⁻_into_these_in_ωB97M-V_eV": 4.55}, {"ion pair": "e⁻ + Mo(PF3)3 → Mo(PF3)2⁺ + PF3⁻ + e⁻", "eV": {"ωB97M-V": 9.52, "PBE0-D3(BJ)": 9.67, "r²SCAN-D4": 9.83, "B2GP-PLYP-D3(BJ)": 10.22}, "agreement": "They agree on its sign, and span 0.70 eV (7% of ωB97M-V's).", "of_which_eV": {"zero-point": -0.18, "spin–orbit": 0.0}}]}], "notes": ["In ωB97M-V the lowest dissociative ionisation here is e⁻ + Mo(PF3)3 → Mo(PF3)2⁺ + PF3 + 2 e⁻, at 9.15 eV. It's the lowest in the other methods too.", "In ωB97M-V the lowest dissociative attachment here is e⁻ + Mo(PF3)3 → Mo(PF3)2⁻ + PF3, at 0.85 eV. It's the lowest in the other methods too."]}, "structures": [{"species": "Mo(PF3)3", "spin": "singlet", "in_ωB97X-D3(BJ)": {"parts": [{"part": "Mo", "count": 1, "Hirshfeld_charge_e": 0.31}, {"part": "PF3", "count": 3, "distances_Å": {"Mo–P": 2.19}, "Hirshfeld_charge_e": -0.1}], "angles_degrees": {"P–Mo–P": [88]}, "zero_point_energy_eV": 0.902, "atoms_Å": "Mo 0.000 0.000 0.000; F 1.690 2.341 -1.517; P 0.313 1.568 -1.497; F 0.304 1.174 -3.026; F -0.605 2.827 -1.629; F -0.982 1.217 2.863; P -0.315 1.584 1.480; F -1.168 2.866 1.201; F 0.944 2.327 2.077; F -2.925 1.449 -0.602; P -2.142 0.104 -0.447; F -2.684 -0.576 -1.765; F -3.158 -0.587 0.545"}}, {"species": "Mo(PF3)3⁺", "spin": "doublet", "⟨S²⟩_in_ωB97M-V": 0.75, "spins_relaxed": ["doublet", "quartet"], "electronic_energies_of_other_low_spins_over_this_one_eV": {"quartet": {"ωB97M-V": 0.2, "PBE0-D3(BJ)": 0.22, "r²SCAN-D4": 0.36, "B2GP-PLYP-D3(BJ)": 0.36}}, "starts_relaxed": {"by the learned potential": 36, "by DFT": 5}, "in_ωB97X-D3(BJ)": {"parts": [{"part": "Mo", "count": 1, "Hirshfeld_charge_e": 0.49, "Hirshfeld_spin": 0.8}, {"part": "PF3", "count": 1, "distances_Å": {"Mo–P": 2.266}, "Hirshfeld_charge_e": 0.14, "Hirshfeld_spin": 0.06}, {"part": "PF3", "count": 1, "distances_Å": {"Mo–P": 2.293}, "Hirshfeld_charge_e": 0.19, "Hirshfeld_spin": 0.08}, {"part": "PF3", "count": 1, "distances_Å": {"Mo–P": 2.292}, "Hirshfeld_charge_e": 0.17, "Hirshfeld_spin": 0.07}], "angles_degrees": {"P–Mo–P": [84, 93]}, "zero_point_energy_eV": 0.905, "atoms_Å": "Mo 0.000 0.000 0.000; F -2.793 -1.639 -0.668; P -1.347 -1.398 -1.170; F -1.642 -0.910 -2.611; F -0.935 -2.862 -1.441; F 0.381 -1.416 2.897; P -0.703 -1.213 1.815; F -1.193 -2.666 1.644; F -1.871 -0.630 2.637; F 3.064 -1.183 -0.023; P 1.640 -1.508 -0.535; F 1.921 -1.739 -2.035; F 1.514 -2.961 -0.030"}}, {"species": "Mo(PF3)3⁻", "spin": "doublet", "⟨S²⟩_in_ωB97M-V": 0.76, "spins_relaxed": ["doublet", "quartet"], "starts_relaxed": {"by the learned potential": 32, "by DFT": 6}, "in_ωB97X-D3(BJ)": {"parts": [{"part": "Mo", "count": 1, "Hirshfeld_charge_e": 0.0, "Hirshfeld_spin": 0.72}, {"part": "PF3", "count": 2, "distances_Å": {"Mo–P": 2.179}, "Hirshfeld_charge_e": -0.32, "Hirshfeld_spin": 0.05}, {"part": "PF3", "count": 1, "distances_Å": {"Mo–P": 2.179}, "Hirshfeld_charge_e": -0.35, "Hirshfeld_spin": 0.18}], "angles_degrees": {"P–Mo–P": [85, 91, 92]}, "zero_point_energy_eV": 0.841, "atoms_Å": "Mo 0.000 0.000 0.000; F -1.515 -2.905 -0.661; P -1.200 -1.773 0.406; F -2.710 -1.728 0.971; F -0.716 -2.811 1.540; F 2.497 -0.519 -2.156; P 1.449 -1.173 -1.127; F 0.984 -2.285 -2.170; F 2.526 -2.146 -0.434; F -2.825 0.715 -1.681; P -1.286 0.234 -1.745; F -1.576 -0.912 -2.804; F -0.902 1.332 -2.862"}}], "notes_on_the_results": {"doubts": ["ωB97M-V lies 0.31 eV outside the other functionals' range for e⁻ + Mo(PF3)3 → Mo(PF3)2⁺ + PF3 + 2 e⁻, so the main value is unsure. In smaller compounds of transition metals where it did so, CCSD(T) usually lay towards the others.", "The singlet of Mo(PF3)2 lies too close to its triplet to be sure of its spin.", "The quartet of Mo(PF3)2⁺ lies too close to its sextet to be sure of its spin."]}, "run_times": ["ωB97X-D3(BJ) relaxations of a neutral species, with its vibrations, and its single points in four functionals and with spin–orbit coupling, and its ions at that structure, its Hartree–Fock orbitals and its dipole in small fields, in PySCF (13 atoms): 4,763 s on 16 vCPUs (Intel Xeon).", "search over the ions' shapes, conformers and spins, with the learned potential OrbMol-v2, 3 runs (4 to 13 atoms): 19 to 79 s each on 4 vCPUs (AMD EPYC).", "ωB97X-D3(BJ) relaxations of a cation, with its vibrations, and its single points in four functionals and with spin–orbit coupling, in PySCF (13 atoms): 4,579 s on 16 vCPUs (AMD EPYC).", "ωB97X-D3(BJ) relaxations of an anion, with its vibrations, and its single points in four functionals and with spin–orbit coupling, in PySCF (13 atoms): 4,624 s on 16 vCPUs (AMD EPYC).", "ωB97X-D3(BJ) relaxations of a neutral species, with its vibrations, and its single points in four functionals and with spin–orbit coupling, and its ions at that structure, its Hartree–Fock orbitals and its dipole in small fields, in PySCF (9 atoms): 2,884 s on 8 vCPUs (Intel Xeon).", "ωB97X-D3(BJ) relaxations of a cation, with its vibrations, and its single points in four functionals and with spin–orbit coupling, in PySCF (9 atoms): 3,051 s on 8 vCPUs (Intel Xeon).", "ωB97X-D3(BJ) relaxations of an anion, with its vibrations, and its single points in four functionals and with spin–orbit coupling, in PySCF (9 atoms): 3,372 s on 8 vCPUs (AMD EPYC).", "ωB97X-D3(BJ) relaxations of a neutral species, with its vibrations, and its single points in four functionals and with spin–orbit coupling, and its ions at that structure, its Hartree–Fock orbitals and its dipole in small fields, in PySCF (4 atoms): 63 s on 4 vCPUs (AMD EPYC).", "ωB97X-D3(BJ) relaxations of a cation, with its vibrations, and its single points in four functionals and with spin–orbit coupling, in PySCF (4 atoms): 135 s on 4 vCPUs (AMD EPYC).", "ωB97X-D3(BJ) relaxations of an anion, with its vibrations, and its single points in four functionals and with spin–orbit coupling, in PySCF (4 atoms): 226 s on 4 vCPUs (AMD EPYC)."]}